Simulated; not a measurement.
{"what": "the Hf 4f and O 1s XPS lines at a defect", "defect": "a vacancy of O", "place": "4.1 Å into the amorphous HfO₂ from interface 2, amorphous HfO₂ over amorphous Al₂O₃", "stack": "amorphous HfO₂ on amorphous Al₂O₃", "series": ["XPS lines: the O vacancy in a stack of amorphous HfO₂ on amorphous Al₂O₃, by its depth at interface 2, amorphous HfO₂ over amorphous Al₂O₃"], "model": "The clean cell has 250 atoms and is 11.0 × 11.0 Å in the plane. It repeats 12 Å of amorphous HfO₂ and 11 Å of amorphous Al₂O₃, with no vacuum. The periodic stack has 12 Å of amorphous HfO₂ and 11 Å of amorphous Al₂O₃, with two abrupt interfaces and no hydrogen. Both glasses were melted and quenched together, with walls to keep their cations from mixing, on the learned potential NEP89, and then annealed on the learned potential PET-MAD, while a restraint kept the layers from polarising along the normal. This one was chosen from 8 that r²SCAN relaxed, by their energies, gaps, built-in fields and odd coordinations. r²SCAN aged it by keeping whichever of 210 local disturbances lowered it, and relaxed its atoms and its period at a fixed area. It is one model of many possible local structures.", "method": "XPS binding energies by ΔSCF in VASP 6.6.1, with plane waves to 420 eV and PAW potentials, in the screened hybrid HSE06, the meta-GGA r²SCAN and the GGA PBEsol, each self-consistent. A binding energy is the total energy with one core electron taken from one atom, less the ground state's, with the atoms held. The valence electrons relax about the hole. The hole is spherical and has no spin, and the other core electrons are frozen, so there are no multiplets, spin–orbit splittings, satellites or widths. The structures were relaxed beforehand in our DFT code's HSE06. The runs have the one k-point (¼, ¼, ¼). The electron leaves the cell, and the hole's periodic images are removed by this study's own solution of Komsa and Pasquarello's model, with the layers' calculated optical permittivities. That leaves a lone hole at its nearest interface, with the thick layer on each side going on for ever, and with any layer of under 8.5 Å between them as it is. No layer has free carriers. The defect has the lowest form that a search found near its site, from starts that were built by rule or proposed by learned potentials. It's named as it was built, and its bonds show what it became. Only a few of the added and near atoms have a hole. Most near ones were picked for a bond to an added atom or for the largest change of their potential in our DFT code, so they aren't typical. Each charge has the spin that a search for lower electronic states found in our DFT code, and keeps it with the hole. Of the charges that stayed at the defect, those given are up to three that HSE06 has lowest as the Fermi level crosses the gap of amorphous HfO₂, with the one at its top, and the neutral one of a bare O vacancy. None under −4 was tried, and those over +4 only for some impurities and added protons. The defect's own images are removed by that model too, with static permittivities, and its cell is lined up with the clean stack at the far atoms. The PAW files are Al_GW, Hf_sv_GW and O. VASP's warning from BRMIX comes once, as a charged cell's run starts from neutral atoms' densities, and is harmless there. Where mixing didn't settle, a run went on by direct minimisation, and any error from FEXCP is that first try's.", "known_errors": "Against measurements, this study's HSE06 values (r²SCAN's at metals) were off on average by 0.32 eV (28.4%) in 55 shifts of atoms at interfaces or defects (with the right sign in 50 of the 51 of 0.3 eV or more), 0.33 eV (12.1%) in 16 shifts between layers (with the right sign in 16 of the 16 of 0.3 eV or more) and 0.42 eV (42% of a typical shift of 1 eV) in 38 lines counted from another element's or from a metal's Fermi level. Our marks are 25% with nine right signs in ten for each of the first two groups, and 0.5 eV for the third. By those, the first misses. Without GeO₂'s values, whose miss led us to change Ge's PAW file, the first group was 0.29 eV (26.6%) off, and the first misses. 49 more measured values have no calculated one. A measured peak's assignment to a bonding is itself often inferred, and some were measured on another shell, as Ga's and Ge's 3d. Of the shifts in the first two groups, O's 12 were 0.50 eV (32.1%) off. As a test of the frozen core, HSE06's shifts between gas molecules were set against all-electron ΔSCF in PySCF: Hf 4f was, on average over 3 shifts, 0.29 eV (21%) too large; O 1s was, on average over 15 shifts, 0.02 eV (1%) off. In r²SCAN, a cell of twice the area moved six shifts in three clean stacks by up to 0.04 eV (4% of a shift of 1 eV), and a 4 × 4 mesh of k-points by up to 0.01. A shift between two layers includes this model's interface dipole. Its error can only be judged from the band offsets, which have the functional's own error too. In our DFT code's HSE06 its barrier for electrons from amorphous HfO₂ into amorphous Al₂O₃, as a mean over its interfaces, is 0.35 eV (126%) under the difference of their measured barriers on Si, and has the opposite sign, so which side's band edge is the higher is probably wrong here. Over this study's defects the size checks average 0.02, 0.03 and 0.07 eV at charges 0, ±1 and ±2 (about 9, 3 and 6% of the initial-state changes), though far-reaching forms have none. At ±3 and ±4, where few have one, the correction for the defect's images averages 0.4 eV (25%). No higher charge has one, so those are the least sure. ", "notes": ["With the defect in charge +1, 5 bonds beyond the defect's own atoms have formed or broken, so the changes include a rearrangement of the stack.", "In HSE06, r²SCAN and PBEsol the hole on Hf1 in charge +1 moves the unpaired electrons among the defect's atoms, which is counted in its screening, though sudden photoemission need not do that.", "An unpaired electron splits the lines of the atoms that it lies on, and the values are of the mean.", "No value is given where the hole moves an electron from one of the defect's orbitals to another, which sudden photoemission need not do. That is so in HSE06 and r²SCAN for Hf32 in charge +1.", "No value is given where the hole pulls an empty level under the filled ones, and draws electrons into it, which sudden photoemission need not do. That is so in PBEsol for Hf32 in charge +1."], "conventions": "A shift is positive where the binding energy is higher, and counts from a layer's mean line in the clean stack: Hf 4f and O 1s from that of the amorphous HfO₂ and O 1s from that of the amorphous Al₂O₃. A mean line is that of the layer's regular inner atoms, with their mean initial state and the mean screening of up to three of them. A shift's initial-state part is that of the core's Kohn–Sham level in the ground state, and its final-state part is the rest, which comes from how the hole is screened. Where both layers have an element, each atom's shift counts from the layer in which it lies. No shift between the two layers is given, since this model's interface dipole is probably far from a real stack's. Each binding energy is calculated as a difference from the same line in a gas, and put on an absolute scale by the measured O 1s at 539.9 eV in H₂O (as given in Huang, J. Chem. Theory Comput., 20, 7990, 2024). A shift uses no measured value. The valence edge of amorphous HfO₂ is its bulk's, at the layer's middle in the clean stack, in each functional's own bands, and a crystal's includes spin–orbit coupling. Its distance from this cell's last filled level is our DFT code's, with r²SCAN's for PBEsol. A measurement from the Fermi level is higher by that level's height over the edge. An IAO charge is an atom's charge in our DFT code's intrinsic atomic orbitals, in HSE06, without the hole. Atoms keep their numbers in the clean stack. A depth counts from the plane that divides two layers, which an interface's own atoms can lie on either side of. Interface 1 is amorphous HfO₂ under amorphous Al₂O₃. Interface 2 is amorphous HfO₂ over amorphous Al₂O₃. Added atoms follow the last. A change is an atom's binding energy with the defect, less its own in the clean stack. Places in Å count from the defect's centre, with z across the layers. In the model of the images the defect is three Gaussian charges of either sign, at that centre and 4 Å above and below it, which add up to its own and are fitted to the far atoms' levels. A size check is what a cell of twice the area, relaxed again, would add to a line's initial-state part, going by the potential at that atom in our DFT code's HSE06. The values don't include it.", "mean_lines_of_the_clean_stack": [{"line": "Hf 4f", "layer": "amorphous HfO₂", "inner_atoms": 21, "of_which_a_hole_counts_in_the_mean": 3, "shift_eV": "the zero", "Hf 4f binding energy from the valence edge of amorphous HfO₂, less that of gaseous HfF₄ from the vacuum, eV": {"HSE06": -11.55, "r²SCAN": -10.76, "PBEsol": -10.48}, "standard_deviation_of_their_initial_state_shifts_in_PBEsol_eV": 0.24, "slope_of_the_layer's_initial_state_shifts_along_z_in_PBEsol_eV_per_nm": 0.04, "part of the line that is screening by the other layers, in the continuum model, eV": 0.04}, {"line": "O 1s", "layer": "amorphous HfO₂", "inner_atoms": 39, "of_which_a_hole_counts_in_the_mean": 3, "shift_eV": "the zero", "O 1s binding energy from the valence edge of amorphous HfO₂, eV": {"HSE06": 527.45, "r²SCAN": 528.19, "PBEsol": 528.61}, "standard_deviation_of_their_initial_state_shifts_in_PBEsol_eV": 0.29, "slope_of_the_layer's_initial_state_shifts_along_z_in_PBEsol_eV_per_nm": 0.04, "part of the line that is screening by the other layers, in the continuum model, eV": 0.04}, {"line": "O 1s", "layer": "amorphous Al₂O₃", "inner_atoms": 39, "of_which_a_hole_counts_in_the_mean": 3, "shift_eV": "the zero", "standard_deviation_of_their_initial_state_shifts_in_PBEsol_eV": 0.45, "slope_of_the_layer's_initial_state_shifts_along_z_in_PBEsol_eV_per_nm": -0.36, "part of the line that is screening by the other layers, in the continuum model, eV": -0.07}], "the_same_atoms_in_the_clean_stack": [{"atom": "Hf1", "place": "3.7 Å into the amorphous HfO₂ from interface 2", "bonds_angstrom": {"O57": 2.014, "O97": 2.034, "O105": 2.057, "O114": 2.168, "O102": 2.23, "O43": 2.334, "O42": 2.412}, "iao_charge": 1.55, "Hf 4f shift, eV": {"HSE06": -0.02, "r²SCAN": -0.02, "PBEsol": -0.01}, "parts_of_PBEsol's_shift_eV": {"initial_state": -0.01, "final_state": 0.0}}, {"atom": "O53", "place": "3.2 Å into the amorphous HfO₂ from interface 1", "bonds_angstrom": {"Hf12": 2.047, "Hf27": 2.093, "Hf4": 2.357}, "bond_angles_degrees": [105, 112, 143], "iao_charge": -0.78, "O 1s shift, eV": {"HSE06": -0.33, "r²SCAN": -0.32, "PBEsol": -0.29}, "parts_of_PBEsol's_shift_eV": {"initial_state": -0.22, "final_state": -0.07}}, {"atom": "Hf32", "place": "0.4 Å into the amorphous HfO₂ from interface 2", "bonds_angstrom": {"O42": 1.964, "O108": 2.013, "O187": 2.034, "O230": 2.089, "O105": 2.137, "O203": 2.394}, "iao_charge": 1.59, "Hf 4f shift, eV": {"HSE06": 0.14, "r²SCAN": 0.13, "PBEsol": 0.14}, "parts_of_PBEsol's_shift_eV": {"initial_state": -0.02, "final_state": 0.16}}, {"atom": "O42", "place": "2.0 Å into the amorphous HfO₂ from interface 2", "bonds_angstrom": {"Hf32": 1.964, "Hf10": 2.222, "Hf34": 2.379, "Hf1": 2.412}, "iao_charge": -0.75, "O 1s shift, eV": {"HSE06": 0.29, "r²SCAN": 0.26, "PBEsol": 0.28}, "parts_of_PBEsol's_shift_eV": {"initial_state": 0.27, "final_state": 0.01}}], "with_the_defect": [{"charge": "+2", "net_spin_moment_mu_B": 0, "Fermi levels at which our DFT code's HSE06 has it lowest of the charges that stayed at the defect, in eV over the valence edge of amorphous HfO₂ where that layer comes nearest, in a gap of 5.55 eV": [0.0, 4.79], "place": "4.1 Å into the amorphous HfO₂ from interface 2", "new_bonds_angstrom": {"Hf33–O53": 2.42, "Hf34–O68": 2.34}, "broken_bonds_angstrom": {"Hf34–O42": 3.57, "Hf34–O214": 2.95}, "atoms_with_a_hole": [{"atom": "Hf1", "which": "2.3 Å from the defect's centre", "place": "3.7 Å into the amorphous HfO₂ from interface 2", "bonds_angstrom": {"O57": 1.982, "O105": 2.035, "O43": 2.117, "O114": 2.118, "O102": 2.161, "O42": 2.224}, "iao_charge": 1.56, "Hf 4f shift, eV": {"HSE06": 0.66, "r²SCAN": 0.62, "PBEsol": 0.58}, "parts_of_PBEsol's_shift_eV": {"initial_state": 0.58, "final_state": 0.0}, "change_eV": {"HSE06": 0.67, "r²SCAN": 0.64, "PBEsol": 0.6}, "parts_of_PBEsol's_change_eV": {"initial_state": 0.59, "final_state": 0.01}, "size_check_eV": -0.06}, {"atom": "O53", "which": "4.5 Å from the defect's centre", "place": "3.4 Å into the amorphous HfO₂ from interface 1", "bonds_angstrom": {"Hf12": 2.114, "Hf27": 2.151, "Hf33": 2.415, "Hf4": 2.529}, "iao_charge": -0.8, "O 1s shift, eV": {"HSE06": 0.06, "r²SCAN": 0.05, "PBEsol": 0.07}, "parts_of_PBEsol's_shift_eV": {"initial_state": 0.22, "final_state": -0.15}, "change_eV": {"HSE06": 0.39, "r²SCAN": 0.37, "PBEsol": 0.36}, "parts_of_PBEsol's_change_eV": {"initial_state": 0.44, "final_state": -0.08}, "size_check_eV": 0.05}, {"atom": "Hf32", "which": "3.6 Å from the defect's centre", "place": "0.7 Å into the amorphous HfO₂ from interface 2", "bonds_angstrom": {"O108": 1.99, "O42": 2.057, "O187": 2.065, "O230": 2.072, "O105": 2.114, "O203": 2.705}, "iao_charge": 1.66, "Hf 4f shift, eV": {"HSE06": 1.02, "r²SCAN": 0.98, "PBEsol": 0.95}, "parts_of_PBEsol's_shift_eV": {"initial_state": 0.8, "final_state": 0.15}, "change_eV": {"HSE06": 0.88, "r²SCAN": 0.85, "PBEsol": 0.81}, "parts_of_PBEsol's_change_eV": {"initial_state": 0.82, "final_state": -0.01}, "size_check_eV": 0.0}, {"atom": "O42", "which": "1.7 Å from the defect's centre", "place": "2.6 Å into the amorphous HfO₂ from interface 2", "bonds_angstrom": {"Hf32": 2.057, "Hf10": 2.11, "Hf1": 2.224}, "bond_angles_degrees": [97, 114, 147], "iao_charge": -0.79, "O 1s shift, eV": {"HSE06": 0.99, "r²SCAN": 0.96, "PBEsol": 0.89}, "parts_of_PBEsol's_shift_eV": {"initial_state": 0.87, "final_state": 0.02}, "change_eV": {"HSE06": 0.7, "r²SCAN": 0.7, "PBEsol": 0.61}, "parts_of_PBEsol's_change_eV": {"initial_state": 0.6, "final_state": 0.01}, "size_check_eV": 0.05}], "near_atoms_angstrom": {"O42": [0.57, -0.23, -1.57], "O70": [-1.91, -0.92, 0.32], "Hf1": [2.05, 0.94, -0.4], "O246": [0.8, -1.3, 1.71], "Hf10": [-1.25, -1.31, -1.55], "Hf33": [-0.79, -0.13, 2.33], "O57": [1.02, 2.34, 0.56], "O58": [-1.46, 1.68, 1.54], "O222": [-1.8, 2.5, -1.04], "O77": [0.9, 1.06, 2.96], "O114": [3.15, -0.17, 1.03], "O105": [1.74, 2.0, -2.1], "O87": [0.11, -2.92, -1.92], "Hf28": [-0.89, 3.38, 0.47], "O198": [-2.58, 0.04, -2.47], "Hf32": [1.11, 0.47, -3.43], "Hf4": [2.29, -0.48, 3.03], "O53": [0.2, -1.01, 4.35]}, "PBEsol's initial-state changes of the near atoms' lines, with no hole, eV": {"O42 1s": 0.6, "O70 1s": 0.46, "Hf1 4f": 0.59, "O246 1s": 0.55, "Hf10 4f": 0.38, "Hf33 4f": 0.38, "O57 1s": 0.56, "O58 1s": 0.38, "O222 1s": 0.39, "O77 1s": 0.26, "O114 1s": 0.41, "O105 1s": 0.38, "O87 1s": 0.22, "Hf28 4f": 0.45, "O198 1s": 0.37, "Hf32 4f": 0.82, "Hf4 4f": 0.43}}, {"charge": "+1", "net_spin_moment_mu_B": 1, "hirshfeld_spins_in_dft's_HSE06": {"Hf1": 0.26, "Hf7": 0.41}, "Fermi levels at which our DFT code's HSE06 has it lowest of the charges that stayed at the defect, in eV over the valence edge of amorphous HfO₂ where that layer comes nearest, in a gap of 5.55 eV": [4.8, 4.82], "place": "4.1 Å into the amorphous HfO₂ from interface 2", "new_bonds_angstrom": {"Hf9–O249": 2.52, "Hf33–O53": 2.36, "Hf34–O68": 2.4, "O71–Al121": 2.26}, "broken_bonds_angstrom": {"Hf34–O42": 3.47, "Hf34–O214": 2.94}, "atoms_with_a_hole": [{"atom": "Hf1", "which": "2.3 Å from the defect's centre", "place": "3.7 Å into the amorphous HfO₂ from interface 2", "bonds_angstrom": {"O57": 2.036, "O105": 2.08, "O102": 2.087, "O114": 2.139, "O43": 2.217, "O42": 2.236}, "iao_charge": 1.42, "Hf 4f shift, eV": {"HSE06": -0.61, "r²SCAN": -0.5, "PBEsol": -0.34}, "parts_of_PBEsol's_shift_eV": {"initial_state": 0.23, "final_state": -0.57}, "change_eV": {"HSE06": -0.6, "r²SCAN": -0.48, "PBEsol": -0.32}, "parts_of_PBEsol's_change_eV": {"initial_state": 0.24, "final_state": -0.56}, "size_check_eV": -0.12}, {"atom": "O53", "which": "4.5 Å from the defect's centre", "place": "3.4 Å into the amorphous HfO₂ from interface 1", "bonds_angstrom": {"Hf12": 2.11, "Hf27": 2.123, "Hf33": 2.365, "Hf4": 2.593}, "iao_charge": -0.8, "O 1s shift, eV": {"HSE06": -0.04, "r²SCAN": -0.05, "PBEsol": -0.05}, "parts_of_PBEsol's_shift_eV": {"initial_state": 0.11, "final_state": -0.16}, "change_eV": {"HSE06": 0.29, "r²SCAN": 0.28, "PBEsol": 0.25}, "parts_of_PBEsol's_change_eV": {"initial_state": 0.33, "final_state": -0.08}, "size_check_eV": 0.01}, {"atom": "Hf32", "which": "3.7 Å from the defect's centre", "place": "0.6 Å into the amorphous HfO₂ from interface 2", "bonds_angstrom": {"O108": 1.992, "O42": 2.032, "O187": 2.08, "O230": 2.085, "O105": 2.104, "O203": 2.611}, "iao_charge": 1.65, "size_check_eV": -0.02}, {"atom": "O42", "which": "1.8 Å from the defect's centre", "place": "2.5 Å into the amorphous HfO₂ from interface 2", "bonds_angstrom": {"Hf32": 2.032, "Hf10": 2.092, "Hf1": 2.236}, "bond_angles_degrees": [98, 117, 144], "iao_charge": -0.76, "O 1s shift, eV": {"HSE06": 0.75, "r²SCAN": 0.74, "PBEsol": 0.7}, "parts_of_PBEsol's_shift_eV": {"initial_state": 0.75, "final_state": -0.05}, "change_eV": {"HSE06": 0.46, "r²SCAN": 0.48, "PBEsol": 0.42}, "parts_of_PBEsol's_change_eV": {"initial_state": 0.48, "final_state": -0.06}, "size_check_eV": -0.01}], "near_atoms_angstrom": {"O42": [0.56, -0.23, -1.68], "O70": [-1.87, -0.92, 0.3], "Hf1": [2.11, 0.8, -0.46], "O246": [0.87, -1.33, 1.74], "Hf10": [-1.26, -1.28, -1.58], "Hf33": [-0.73, -0.18, 2.36], "O57": [1.08, 2.24, 0.55], "O58": [-1.42, 1.59, 1.54], "O222": [-1.78, 2.52, -1.05], "O77": [0.93, 1.04, 2.97], "Hf28": [-0.79, 3.25, 0.5], "O105": [1.75, 1.98, -2.14], "O114": [3.24, -0.15, 1.09], "O87": [0.02, -2.95, -1.93], "O198": [-2.58, 0.06, -2.5], "Hf32": [1.1, 0.5, -3.49], "O59": [-2.0, -1.8, 2.73], "O53": [0.2, -1.01, 4.37]}, "PBEsol's initial-state changes of the near atoms' lines, with no hole, eV": {"O42 1s": 0.48, "O70 1s": 0.32, "Hf1 4f": 0.24, "O246 1s": 0.47, "Hf10 4f": 0.17, "Hf33 4f": 0.2, "O57 1s": 0.3, "O58 1s": 0.3, "O222 1s": 0.28, "O77 1s": 0.12, "Hf28 4f": 0.25, "O105 1s": 0.17, "O114 1s": 0.25, "O87 1s": 0.18, "O198 1s": 0.25, "Hf32 4f": 0.61, "O59 1s": 0.27}}, {"charge": "0", "net_spin_moment_mu_B": 0, "Fermi levels at which our DFT code's HSE06 has it lowest of the charges that stayed at the defect, in eV over the valence edge of amorphous HfO₂ where that layer comes nearest, in a gap of 5.55 eV": [4.83, 5.55], "place": "4.1 Å into the amorphous HfO₂ from interface 2", "new_bonds_angstrom": {"Hf34–O68": 2.72}, "broken_bonds_angstrom": {"Hf34–O42": 2.9}, "atoms_with_a_hole": [{"atom": "Hf1", "which": "1.9 Å from the defect's centre", "place": "3.7 Å into the amorphous HfO₂ from interface 2", "bonds_angstrom": {"O57": 1.999, "O105": 2.09, "O114": 2.163, "O42": 2.173, "O102": 2.275, "O43": 2.436, "Hf33": 3.605}, "iao_charge": 1.29, "Hf 4f shift, eV": {"HSE06": -0.87, "r²SCAN": -0.8, "PBEsol": -0.61}, "parts_of_PBEsol's_shift_eV": {"initial_state": -0.08, "final_state": -0.53}, "change_eV": {"HSE06": -0.86, "r²SCAN": -0.78, "PBEsol": -0.59}, "parts_of_PBEsol's_change_eV": {"initial_state": -0.07, "final_state": -0.52}, "size_check_eV": -0.02}, {"atom": "O53", "which": "4.7 Å from the defect's centre", "place": "3.3 Å into the amorphous HfO₂ from interface 1", "bonds_angstrom": {"Hf12": 2.045, "Hf27": 2.092, "Hf4": 2.359}, "bond_angles_degrees": [105, 112, 143], "iao_charge": -0.78, "O 1s shift, eV": {"HSE06": -0.37, "r²SCAN": -0.37, "PBEsol": -0.33}, "parts_of_PBEsol's_shift_eV": {"initial_state": -0.22, "final_state": -0.11}, "change_eV": {"HSE06": -0.04, "r²SCAN": -0.04, "PBEsol": -0.04}, "parts_of_PBEsol's_change_eV": {"initial_state": 0.0, "final_state": -0.04}, "size_check_eV": 0.0}, {"atom": "Hf32", "which": "3.8 Å from the defect's centre", "place": "0.5 Å into the amorphous HfO₂ from interface 2", "bonds_angstrom": {"O42": 1.971, "O108": 2.009, "O187": 2.043, "O230": 2.095, "O105": 2.107, "O203": 2.491}, "iao_charge": 1.59, "Hf 4f shift, eV": {"HSE06": -0.37, "r²SCAN": -0.43, "PBEsol": -0.41}, "parts_of_PBEsol's_shift_eV": {"initial_state": 0.02, "final_state": -0.43}, "change_eV": {"HSE06": -0.51, "r²SCAN": -0.56, "PBEsol": -0.54}, "parts_of_PBEsol's_change_eV": {"initial_state": 0.04, "final_state": -0.58}, "size_check_eV": 0.0}, {"atom": "O42", "which": "2.1 Å from the defect's centre", "place": "2.2 Å into the amorphous HfO₂ from interface 2", "bonds_angstrom": {"Hf32": 1.971, "Hf10": 2.091, "Hf1": 2.173}, "bond_angles_degrees": [103, 114, 125], "iao_charge": -0.7, "O 1s shift, eV": {"HSE06": 0.4, "r²SCAN": 0.41, "PBEsol": 0.44}, "parts_of_PBEsol's_shift_eV": {"initial_state": 0.49, "final_state": -0.05}, "change_eV": {"HSE06": 0.12, "r²SCAN": 0.15, "PBEsol": 0.16}, "parts_of_PBEsol's_change_eV": {"initial_state": 0.22, "final_state": -0.06}, "size_check_eV": 0.01}], "near_atoms_angstrom": {"Hf1": [1.73, 0.78, -0.42], "Hf33": [-0.83, -0.17, 1.93], "O42": [0.77, -0.44, -1.94], "Hf10": [-1.13, -1.14, -1.41], "O70": [-2.15, -0.93, 0.31], "O246": [0.71, -1.53, 1.91], "O57": [0.99, 2.4, 0.48], "O58": [-1.58, 1.71, 1.43], "O114": [2.97, -0.23, 1.03], "O77": [0.87, 1.0, 2.88], "O105": [1.59, 1.97, -2.13], "O87": [0.05, -2.9, -1.66], "O222": [-1.86, 2.59, -1.09], "O198": [-2.5, 0.1, -2.46], "Hf28": [-0.91, 3.37, 0.46], "Hf4": [2.17, -0.57, 3.06], "O102": [3.49, -0.11, -1.55], "Hf32": [1.18, 0.52, -3.61], "O53": [0.39, -1.05, 4.53]}, "PBEsol's initial-state changes of the near atoms' lines, with no hole, eV": {"Hf1 4f": -0.07, "Hf33 4f": -0.14, "O42 1s": 0.22, "Hf10 4f": -0.17, "O70 1s": 0.21, "O246 1s": 0.15, "O57 1s": 0.09, "O58 1s": -0.01, "O114 1s": 0.01, "O77 1s": 0.02, "O105 1s": -0.06, "O87 1s": 0.05, "O222 1s": 0.02, "O198 1s": 0.02, "Hf28 4f": 0.03, "Hf4 4f": 0.02, "O102 1s": 0.0}}], "agreement_of_the_functionals_on_the_changes": {"margin": 0.1, "all methods": {"on_each_atom's_sign": {"agree": 10, "disagree": 0, "too_close_to_tell": 1}, "on_each_pair's_order": {"agree": 49, "disagree": 0, "too_close_to_tell": 6}}, "r²SCAN against HSE06": {"on_each_atom's_sign": {"agree": 10, "disagree": 0, "too_close_to_tell": 1}, "on_each_pair's_order": {"agree": 51, "disagree": 0, "too_close_to_tell": 4}, "mean_difference": 0.01, "mean_absolute_difference_as_percent_of_the_mean_size": 7.1, "mean_absolute_difference_in_changes_between_atoms_as_percent_of_their_mean_size": 8.3}, "PBEsol against HSE06": {"on_each_atom's_sign": {"agree": 10, "disagree": 0, "too_close_to_tell": 1}, "on_each_pair's_order": {"agree": 49, "disagree": 0, "too_close_to_tell": 6}, "mean_difference": 0.02, "mean_absolute_difference_as_percent_of_the_mean_size": 17.4, "mean_absolute_difference_in_changes_between_atoms_as_percent_of_their_mean_size": 19.4}}, "median minutes for one hole on 32 CPUs, with each functional starting from the last one's orbitals": {"PBEsol": 4.8, "r²SCAN": 4.4, "HSE06": 28.9}, "run_times": ["single points of the ground state in VASP, in PBEsol, then r²SCAN, then HSE06, 4 runs (249 to 250 atoms): 2,597 to 4,781 s each on 32 vCPUs (AMD EPYC, Intel Xeon).", "single points with a core hole in VASP, in PBEsol, then r²SCAN, then HSE06, 25 runs (249 to 250 atoms): 1,588 to 5,130 s each on 32 vCPUs (AMD EPYC, Intel Xeon).", "single points with a core hole in VASP, in PBEsol, then r²SCAN (249 atoms): 1,197 s on 32 vCPUs (AMD EPYC)."]}